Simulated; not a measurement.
{"formula": "TiTa3B4", "space_group": "Pmm2", "property": "surface energy and work function", "of": {"face": "(0 1 0)", "terminations": ["TiTaB2, with Ta2B2 at 1.63 Å beneath it as cut", "Ta2B2, with TiTaB2 at 1.63 Å beneath it as cut"]}, "method": {"name": "r²SCAN on a slab", "program": "dft", "known_error": "In our r²SCAN tests, work functions were 0.2 eV too low on average and up to 0.7 (37 faces of 16 crystals), and five elements' mean surface energies within 21% of measurement; compounds' are untested."}, "notes": ["The surface stress is rough: in our test on one face of a metal, it went from 0.8 to 1.9 N/m with the mesh and the thickness.", "The cut breaks 33.3 Ta–B (2.38 to 2.42 Å), 18.5 Ta–Ta (2.91 to 3.26 Å), 11.1 Ti–B (2.37 to 2.38 Å), 7.4 Ti–Ta (2.88 Å) and 3.7 Ti–Ti (3.26 Å) bonds per nm², for the two new faces together.", "The slab's two sides differ, so its energy and stress are their means, and any pair of numbers is in the order of the terminations.", "The slab is bare and stoichiometric. A learned potential (PET-OMat) chose its cut and starting positions, from which r²SCAN relaxed it, with its middle held. A reconstruction may have been missed, and no other thickness was tried.", "The values leave out spin–orbit coupling."], "structure": {"cell": {"a": 3.126, "b": 3.265, "c": 8.655}, "sites": [["Ti", "1a", 0, 0, 0], ["Ta", "1b", 0, 0.5, 0.4996], ["Ta", "1c", 0.5, 0, 0.2881], ["Ta", "1d", 0.5, 0.5, 0.7941], ["B", "1a", 0, 0, 0.7068], ["B", "1b", 0, 0.5, 0.2004], ["B", "1c", 0.5, 0, 0.5871], ["B", "1d", 0.5, 0.5, 0.0841]], "relaxed_in": "r²SCAN", "starting_structure": "a calculated one from the Materials Project", "slab": {"atoms": 32, "thickness_A": 13.1, "surface_cell": {"a": 3.13, "b": 8.66, "gamma": 90.0}}}, "values": {"mean_surface_energy_J_per_m2": 4.25, "work_function_eV": [4.05, 4.21], "mean_tensile_surface_stress_averaged_over_directions_N_per_m": 2.1, "outer_atoms_move_out_from_slab_middle_A": [{"Ti": -0.03, "Ta": -0.08, "B": -0.13}, {"Ta": -0.07, "B": -0.14}]}, "ground_state": {"method": "r²SCAN", "program": "dft", "energy_above_hull_meV_per_atom": 0, "magnetic_order": "none"}, "run_times": {"this_property": ["The learned potential PET-OMat, first guess at the structure, which DFT may not use (8 atoms): 12 s on 4 vCPUs (AMD EPYC).", "The learned potential PET-OMat, screening and relaxations of candidate slabs, 3 runs (at most 112 atoms): from 26 s (1 face) to 3.3 min (13 faces) on 16 vCPUs, summing to 4.3 min.", "r²SCAN relaxation in a fixed cell (16 atoms, 144 k-points, cell with vacuum, 5 steps): 29 s on 4 vCPUs (AMD EPYC 9R45).", "r²SCAN single point, 2 runs: 30 s (16 atoms, 306 k-points, cell with vacuum) and 40 s (8 atoms, 2,448 k-points) on 4 vCPUs.", "r²SCAN relaxation in a fixed cell, 2 runs (32 atoms, 60 k-points, cell with vacuum): 47 s (5 steps) and 72 s (6 steps) on 16 vCPUs (Intel Xeon).", "r²SCAN single point, 3 runs: from 10 s (8 atoms, 2,520 k-points) to 32 s (32 atoms, 119 k-points, cell with vacuum) on 16 vCPUs (AMD EPYC), summing to 72 s.", "r²SCAN single point (8 atoms, 2,499 k-points): 56 s on 4 vCPUs (Intel Xeon 6975P-C).", "Together these used 2.2 vCPU-hours.", "These runs were for 3 cuts of its faces together."]}}